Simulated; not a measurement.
{"formula": "Li3HoSb2", "space_group": "P-3m1", "property": "point defect", "of": {"defect": "Eu on Ho's site"}, "method": {"name": "r²SCAN supercell at one k-point, searched from several starting structures in PBEsol, corrected for its size, and set against HSE06's band edges", "program": "VASP 6.6.1, with our DFT code for the band edges and the permittivity, and pydefect 0.10.1 for the correction", "known_error": "Levels of a 4f shell weren't checked against measurement, but in r²SCAN Eu's lay 1.1 and 2.9 eV nearer the valence band, in two crystals, than an empirical model of spectra puts them; formation energies were 0.5 eV off for Schottky and Frenkel pairs, nearly all in halides, and a like calculation of neutral oxygen vacancies was 0.8 eV off; those tests had no host whose gap r²SCAN closes."}, "notes": ["Charges from 0 to −2 were calculated, in a supercell of 54 atoms whose images lie 10.6 Å apart. There, at one mean-value k-point, away from Γ, VASP relaxed ten defect structures with PBEsol, and then, with r²SCAN, the best at each charge that the defect held. A relaxation stops, often at its first step in the second functional, once it is predicted to gain under 4 meV more in the first or 8 meV in the second, and that gain is counted. One that runs out of steps may have up to 50 meV left. The size correction (after Kumagai and Oba) uses a static permittivity of 24 to 27 by axis, from our DFT code's perturbation theory with r²SCAN. That functional gives this crystal next to no gap, so the permittivity is a rough one, from a coarse k-mesh that avoids the points of high symmetry.", "Where Eu has a partly filled d or f shell, its levels are less sure, since r²SCAN misplaces such a shell. Spin–orbit coupling is left out, though it is strong in the f shell of Eu.", "Each charge's spin was set by Hund's rule. An electron that might trap itself beside it wasn't sought. Only the nearest neighbours are listed, so longer bonds may be left out.", "The remaining notes are on the crystal's structure and ground state.", "Ho is calculated as trivalent, with its 4f electrons held in the core, so their moment and levels are left out. Its PAW file is pslibrary's, regenerated with an added f projector that was set by agreement with VASP.", "The ground state's values with spin–orbit coupling are our DFT code's without it, plus the changes that VASP finds in r²SCAN, since our DFT code can't add it with our PAW files that hold 4f electrons in the core."], "caution": "Some of these results are doubtful; see the notes after them.", "structure": {"cell": {"a": 4.519, "c": 7.15}, "sites": [["Li", "1a", 0, 0, 0], ["Li", "2d", "1/3", "2/3", 0.1478], ["Ho", "1b", 0, 0, 0.5], ["Sb", "2d", "1/3", "2/3", 0.7469]], "relaxed_in": "r²SCAN", "starting_structure": "a calculated one from the Materials Project"}, "values": {"host_band_gap_eV": 0.14, "stable_charges": [0, -1], "further_charges_may_be_stable": true, "transition_levels": [{"charges": "0/-1", "above_valence_band_eV": null, "below_conduction_band_eV": null}], "formation_energy_with_fermi_level_at_valence_band_top_eV": {"0": null, "-1": -0.18}, "formation_energy_with_fermi_level_in_mid_gap_eV": -0.25, "growth_for_these_energies": {"favours_the_defect": "most", "chemical_potentials_from_elements_at_0_K_eV": {"Eu": -2.51, "Ho": -2.75}, "in_equilibrium_with": ["solid Li₃Sb from the Materials Project", "solid Li₂Sb from the Materials Project", "solid Li₇Eu₄Sb₆ (structure by analogy)"]}, "unpaired_electrons_outside_4f_shells": {"-1": 7}}, "ground_state": {"method": "r²SCAN", "program": "our DFT code", "energy_above_hull_meV_per_atom": 0, "magnetic_order_without_4f_moments": "none"}, "notes_on_the_results": {"notes": ["Its formation energy is below zero at every Fermi level, so either the crystal takes up this defect in bulk, or a competing phase that would limit it isn't listed.", "Aligned by the mean electrostatic potential, HSE06's valence-band top lies 0.13 eV below r²SCAN's, and its conduction-band bottom 0.01 eV below r²SCAN's, whose gap is 0.02 eV with the supercell's settings. Since its bands meet or nearly do, r²SCAN's edges needn't be the same states as HSE06's, so whatever rests on them is rough. Spin–orbit coupling is left out, and may narrow that gap by up to a few tenths of an eV. The 4f electrons of Ho are held in the core, so any band edge, level or trapping that they would bring is left out. Unless it is said below, a deep level stays put while those edges move, so its depth changes by that edge's shift.", "The level (0/−1) isn't given: a further hole may well be held like the one before it, but this method can't show how deeply. It isn't known whether the defect can turn positive.", "At a charge of −1, with seven unpaired electrons and 98% of the atoms' spin on one Eu, it has 6 Sb at 3.22 to 3.27 Å and 8 Li at 3.58 to 3.64 Å, where Ho had 6 Sb at 3.15 Å and 8 Li at 3.57 to 3.63 Å.", "These numbers aren't settled, and are only for information. With the Fermi level at the valence-band top, the formation energy came out at −0.19 eV or less at a charge of 0. A bound isn't a run's energy, but that of the next charge with a weakly bound carrier added.", "The remaining notes are on the crystal's structure and ground state.", "The ground state's bands, in r²SCAN, touch or overlap only slightly, and that functional can close a real gap."]}, "run_times": {"this_property": ["Our DFT code, r²SCAN single point, 2 runs (6 atoms): 8 s (100 k-points) and 14 s (384 k-points) on 4 vCPUs (Intel Xeon).", "Our DFT code, HSE06 single point with band energies (6 atoms, 144 k-points, bands at 3 k-points): 39 s on 16 vCPUs (Intel Xeon).", "Our DFT code, r²SCAN single point with band energies (6 atoms, 196 k-points, bands at 4 k-points): 10 s on 4 vCPUs (Intel Xeon).", "Our DFT code, r²SCAN DFPT permittivity and Born charges with their ground state (6 atoms, 75 k-points): 3.1 min on 4 vCPUs (Intel Xeon).", "Our DFT code, r²SCAN DFPT Γ-point phonons with their ground state (6 atoms, 75 k-points): 7.6 min on 4 vCPUs (Intel Xeon).", "pydefect, finite-size charge corrections, 9 runs: 2 s each on 4 vCPUs (Intel Xeon), summing to 18 s.", "Its runs, timed or not, include those on the perfect crystal, and any on an element, but not those behind its hull of competing phases."]}}